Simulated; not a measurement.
{"formula": "Cs3K3Te2Se4", "space_group": "P-62m", "property": "electric field gradients and quadrupole couplings", "method": {"name": "r²SCAN+rVV10", "program": "dft", "known_error": "In our tests on 74 crystals, 83 quadrupole couplings of various elements lay typically 10% from the measured ones, and within 25% four times in five, though small ones can be far off."}, "notes": ["The gradients are for atoms at rest. Vzz is the tensor's principal value of largest size. A coupling is the size of eQVzz/h, for the isotope's tabulated quadrupole moment Q (Stone, IAEA, INDC(NDS)-0833, 2021).", "Spin–orbit coupling is left out, which can move the gradients at and beside Te. In our tests it moved some heavy elements' by next to nothing, and Bi's in Bi₂Se₃ by over half.", "The remaining notes are on the crystal's structure and ground state.", "Without spin–orbit coupling, a narrow gap in r²SCAN+rVV10 of a compound of Sb, Te, Hg or Tl can be too wide as well as too narrow.", "With spin–orbit coupling a gap in r²SCAN+rVV10 is usually too narrow, so it needn't be nearer the real one than the gap without."], "values": {"sites": {"Cs": {"Vzz_1e21_V_per_m2": -3.56, "asymmetry": 0.54, "isotope": "133Cs", "quadrupole_coupling_size_MHz": 0.296, "highest_NQR_line_MHz": 0.061}, "K": {"Vzz_1e21_V_per_m2": -0.65, "asymmetry": 0.05, "Vzz_axis": "at right angles to c", "isotope": "39K", "quadrupole_coupling_size_MHz": 0.944, "highest_NQR_line_MHz": 0.472}, "Te": {"Vzz_1e21_V_per_m2": 87.4, "asymmetry": 0.0}, "Se": {"Vzz_1e21_V_per_m2": 61.9, "asymmetry": 0.0}}}, "structure": {"cell": {"a": 9.329, "c": 6.659}, "sites": [["Cs", "3f", 0.3763, 0, 0], ["K", "3g", 0.6703, 0, 0.5], ["Te", "2e", 0, 0, 0.2106], ["Se", "4h", "1/3", "2/3", 0.3199]], "relaxed_in": "r²SCAN+rVV10", "starting_structure": "a calculated one from the Open Quantum Materials Database"}, "ground_state": {"method": "r²SCAN+rVV10", "program": "dft", "energy_above_hull_meV_per_atom": 45, "magnetic_order": "none"}, "notes_on_the_results": {"notes": ["Among the atoms of K, Vzz lies along 3 different directions."]}, "run_times": {"this_property": ["r²SCAN+rVV10 single point with electric field gradients (12 atoms, 96 k-points): 30 s on 4 vCPUs (Intel Xeon)."]}}